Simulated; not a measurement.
{"formula": "TiVWMn", "space_group": "F-43m", "property": "orbital make-up of the electronic states", "method": {"name": "r²SCAN, with Löwdin's projections of the states", "program": "our DFT code", "known_error": "In our tests on 61 crystals, our DFT code and VASP agreed within 0.05 eV on a centre and 1 point on a share nine times in ten, but another choice of orbitals often changes a share by 10 to 60% of itself, and typically moves a centre by 0.1 eV, or by 0.3 for an early metal's d and 0.7 for a metal's p."}, "notes": ["Our DFT code projects the states on free atoms' orbitals, made orthogonal by Löwdin's method, and our own script averages over energy, so counts and shares are approximate.", "A shell's centre is the mean energy of the middle 80% of its filled states, over all its element's atoms, and its marks are the means around their 10% and 90% points. Its count includes its share of the bonds, so a formally empty shell has one too.", "Energies are from the Fermi level, and states are counted down to −12 eV, or −17 for Ti 3d, V 3d and W 5d. A shell may have gaps between its marks, so its centre is a mean and needn't be a level. Weight in a distant band can pull a mark far out, and the centre too.", "Densities of states are of both spins, and are converged to about 5%, except beside narrow peaks and in dips. Those at the Fermi level are averaged over about 0.1 eV, so beside a steep edge they take in its tail.", "The rest of the states lies in shells that aren't named, such as most elements' outer s, or in no orbital, as between the atoms. Most metals' empty p shells aren't projected on, so their neighbours' counts and shares take in part of that weight.", "These states are calculated without spin–orbit coupling, which would split W 5d.", "The remaining notes are on the crystal's structure and ground state.", "r²SCAN can give a metal moments that are too large, or that the real one lacks, and can choose the wrong order."], "values": {"filled_shells": {"Ti 3d": {"electrons_per_atom": 2.9, "centre_eV": -1.8, "lower_mark_eV": -3.8, "upper_mark_eV": -0.4}, "V 3d": {"electrons_per_atom": 4.0, "centre_eV": -1.6, "lower_mark_eV": -3.6, "upper_mark_eV": -0.4}, "W 5d": {"electrons_per_atom": 5.1, "centre_eV": -2.47, "lower_mark_eV": -3.8, "upper_mark_eV": -1.0}, "Mn 3d": {"electrons_per_atom": 5.9, "centre_eV": -1.81, "lower_mark_eV": -3.4, "upper_mark_eV": -0.5}}, "states_at_the_fermi_level_per_eV_per_atom": 0.67, "mean_states_per_eV_per_atom_in_ranges_from_the_fermi_level": {"−1.5 to 0 eV": 1.3, "−0.3 to 0 eV": 0.9, "0 to 0.3 eV": 0.65, "0 to 1.5 eV": 0.81}, "shares_at_the_fermi_level_percent": {"V 3d": 27, "Ti 3d": 25, "Mn 3d": 21, "W 5d": 12, "the rest": 16}, "states_at_the_fermi_level_per_eV_per_atom_of_its_element": {"Ti 3d": 0.67, "V 3d": 0.71, "W 5d": 0.32, "Mn 3d": 0.55}}, "structure": {"cell": {"a": 6.071}, "sites": [["Ti", "4a", 0, 0, 0], ["V", "4c", 0.25, 0.25, 0.25], ["W", "4b", 0.5, 0.5, 0.5], ["Mn", "4d", 0.75, 0.75, 0.75]], "relaxed_in": "r²SCAN", "starting_structure": "a calculated one from the Alexandria database"}, "ground_state": {"method": "r²SCAN", "program": "our DFT code", "energy_above_hull_meV_per_atom": 126, "magnetic_order": "ferromagnetic"}, "notes_on_the_results": {"notes": ["Within 1.5 eV of the Fermi level the density of states, per eV and atom and averaged over about 0.1 eV, is highest (1.55) at −0.90 eV. It stays above half of that from −2.58 to −0.12 eV, which reaches beyond those 1.5 eV. Within 1.5 eV of the Fermi level it is lowest (0.46) at +0.70 eV."]}, "run_times": {"this_property": ["Our DFT code, r²SCAN single point with density of states (4 atoms, 10×10×10 k-mesh, 19×19×19 k-mesh for the density of states, spin-polarised): 60 s on 4 vCPUs (Intel Xeon)."]}}